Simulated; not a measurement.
{"formula": "AgPSe3", "space_group": "C2/m", "property": "phonon spectrum", "method": {"name": "harmonic phonons by finite displacements in r²SCAN+rVV10", "program": "The DFT code for the forces and phonopy 4.13 for the interpolation, with our own scripts for the force constants and sums", "known_error": "In our tests of r²SCAN on insulators without moments, the highest optical frequency at Γ, without any longitudinal shift, was typically 1.3% from the measured one (91 crystals) and the entropy at 298 K 1.2% (62), with nine in ten within about 6 and 4%, but one soft polar mode was 30% too low."}, "notes": ["The force constants are from frozen waves at 6 distinct wavevectors, on a superlattice that is at least 13 Å across.", "The LO–TO splitting is from Born charges and ε∞ found by perturbation theory with r²SCAN.", "The sums over the modes are given whether or not the crystal survives to each temperature, and leave out anharmonicity and thermal expansion.", "An instability between the calculated wavevectors could be missed, as could a weak one to a uniform strain.", "The Debye temperature is that of a Debye spectrum with the same mean frequency, and can lie far from the usual one, which rests on the sound waves.", "Wavevectors q are in the reciprocal axes of the conventional cell.", "The remaining notes are on the crystal's structure and ground state.", "r²SCAN+rVV10 puts Cu's and Ag's filled d levels too high, so such a compound's gap is typically 0.6 to 1.1 eV too narrow, and can close."], "caution": "Some of these results are doubtful; see the notes after them.", "structure": {"cell": {"a": 12.088, "b": 7.108, "c": 6.92, "beta": 127.87}, "sites": [["Ag", "4g", 0, 0.2142, 0], ["P", "4i", 0.1586, 0, 0.7263], ["Se", "4h", 0, 0.2378, 0.5], ["Se", "4i", 0.2187, 0, 0.0979], ["Se", "4i", 0.3235, 0, 0.6895]], "relaxed_in": "r²SCAN+rVV10", "starting_structure": "a calculated one, made by putting other elements into a structure from the Materials Project or the Crystallography Open Database and relaxing it with the learned potential PET-OMat"}, "values": {"has_imaginary_modes": false, "highest_frequency_cm-1": 474, "optical_frequencies_at_gamma_cm-1": [29, 45, 49, 56, 62, 64, 71, 89, 95, 103, 106, 116, 123, 138, 147, 149, 149, 156, 169, 208, 222, 304, 368, 405, 432, 445, 466], "frequencies_at_zone_boundary_cm-1": {"q = (1, 0, 0)": [21, 29, 38, 42, 46, 47, 52, 61, 68, 85, 91, 100, 103, 113, 130, 131, 132, 136, 138, 151, 156, 173, 208, 227, 300, 380, 390, 437, 442, 470], "q = (1, 0, 1/2)": [24, 32, 35, 38, 41, 56, 56, 62, 71, 87, 103, 104, 108, 112, 117, 121, 132, 136, 146, 148, 157, 169, 207, 220, 302, 380, 388, 423, 467, 470], "q = (1/2, 1/2, 0)": [27, 32, 34, 41, 41, 50, 52, 68, 76, 83, 89, 100, 103, 113, 123, 124, 127, 140, 147, 149, 155, 170, 209, 221, 303, 374, 400, 430, 457, 458], "q = (1/2, 1/2, 1/2)": [30, 32, 37, 45, 45, 54, 54, 66, 68, 78, 80, 101, 101, 122, 123, 126, 138, 141, 142, 144, 158, 168, 208, 222, 303, 380, 396, 428, 443, 468], "q = (0, 0, 1/2)": [32, 32, 34, 37, 44, 48, 57, 63, 68, 81, 85, 87, 92, 110, 126, 127, 137, 141, 143, 149, 162, 167, 212, 230, 302, 384, 404, 439, 447, 455]}, "dispersion_cm-1": {"(ζ, 0, 0)": {"ζ = 0": [0, 0, 0, 29, 45, 49, 56, 62, 64, 73, 89, 95, 103, 106, 116, 123, 138, 149, 149, 150, 159, 169, 209, 222, 304, 386, 405, 432, 448, 466], "ζ = 1/2*": [14, 25, 35, 43, 46, 46, 56, 57, 74, 76, 90, 95, 104, 111, 117, 130, 131, 145, 145, 148, 158, 171, 209, 225, 302, 381, 398, 435, 456, 463], "ζ = 1": [21, 29, 38, 42, 46, 47, 52, 61, 68, 85, 91, 100, 103, 113, 130, 131, 132, 136, 138, 151, 156, 173, 208, 227, 300, 380, 390, 437, 442, 470]}, "(0, ζ, 0)": {"ζ = 0": [0, 0, 0, 29, 45, 49, 56, 62, 65, 71, 89, 95, 103, 114, 116, 125, 138, 147, 149, 149, 156, 169, 208, 222, 304, 368, 405, 432, 445, 466], "ζ = 1/2*": [23, 24, 35, 44, 44, 53, 57, 60, 69, 72, 91, 98, 107, 114, 120, 127, 141, 141, 144, 146, 154, 170, 208, 221, 303, 373, 398, 432, 442, 466], "ζ = 1": [21, 29, 38, 42, 46, 47, 52, 61, 68, 85, 91, 100, 103, 113, 130, 131, 132, 136, 138, 151, 156, 173, 208, 227, 300, 380, 390, 437, 442, 470]}, "(0, 0, ζ)": {"ζ = 0": [0, 0, 0, 29, 46, 49, 56, 62, 64, 72, 90, 95, 103, 106, 116, 123, 138, 149, 149, 150, 157, 169, 208, 222, 304, 383, 405, 432, 449, 466], "ζ = 1/4*": [16, 18, 30, 36, 43, 50, 58, 58, 67, 72, 87, 92, 103, 106, 120, 130, 135, 143, 147, 152, 157, 169, 209, 227, 303, 383, 404, 435, 448, 462], "ζ = 1/2": [32, 32, 34, 37, 44, 48, 57, 63, 68, 81, 85, 87, 92, 110, 126, 127, 137, 141, 143, 149, 162, 167, 212, 230, 302, 384, 404, 439, 447, 455]}}, "density_of_states": {"bin_width_cm-1": 25, "percent_of_modes": [2, 15, 13, 8, 11, 16, 7, 0, 6, 1, 0, 0, 3, 0, 0, 5, 1, 5, 5]}, "mean_frequency_cm-1": 163, "mean_frequency_by_element_cm-1": {"Ag": 63, "P": 352, "Se": 133}, "debye_temperature_of_the_mean_frequency_K": 313, "widest_gap_cm-1": 70, "branch_groups": [{"branches": 22, "range_cm-1": [0, 173], "kinetic_energy_percent": {"Se": 68, "Ag": 27}}, {"branches": 1, "range_cm-1": [207, 212], "kinetic_energy_percent": {"Se": 97}}, {"branches": 1, "range_cm-1": [220, 230], "kinetic_energy_percent": {"Se": 100}}, {"branches": 1, "range_cm-1": [300, 304], "kinetic_energy_percent": {"P": 84, "Se": 16}}, {"branches": 2, "range_cm-1": [368, 405], "kinetic_energy_percent": {"P": 81, "Se": 19}}, {"branches": 3, "range_cm-1": [423, 474], "kinetic_energy_percent": {"P": 84, "Se": 16}}], "zero_point_energy_meV_per_atom": 30.3, "vibrational_free_energy_meV_per_atom": {"50 K": 29, "100 K": 22, "200 K": -4, "298 K": -41, "600 K": -195, "1000 K": -459}, "vibrational_entropy_J_per_K_mol_atoms": {"50 K": 8.2, "100 K": 17.8, "200 K": 31.2, "298 K": 40.1, "600 K": 56.8, "1000 K": 69.4}, "isochoric_heat_capacity_J_per_K_mol_atoms": {"50 K": 10.8, "100 K": 16.8, "200 K": 21.4, "298 K": 23.1, "600 K": 24.4, "1000 K": 24.8}, "isochoric_specific_heat_at_298_K_J_per_g_K": 0.307, "mean_on_site_force_constant_N_per_m": {"Ag": 33, "P": 256, "Se": 116}, "rms_displacement_along_one_axis_at_298_K_Å": null, "rms_displacement_along_one_axis_at_0_K_Å": {"Ag": 0.058, "P": 0.051, "Se": 0.05}, "rms_displacement_by_axis_at_298_K_Å": null}, "ground_state": {"method": "r²SCAN+rVV10", "program": "dft", "energy_above_hull_meV_per_atom": 15, "magnetic_order": "none"}, "notes_on_the_results": {"notes": ["The optical frequencies at Γ are without the shift of the longitudinal modes, which takes none above the highest.", "The zone's boundary is listed only where a wave doubles the cell. The softest mode there has 52% of its kinetic energy on Se and 45% on Ag. Ag moves furthest.", "In the interpolation, a few waves near zero frequency give 24% of the atoms' mass-weighted mean square displacement when warm. So the displacements at 298 K are unsettled and may be far off, and those at 0 K and the sums at 50 to 200 K are less sure than the rest.", "The dispersion's lines are in the reciprocal axes of the conventional cell, and run from Γ up to the wave that doubles the primitive cell. A point with * is interpolated, which is least sure for the lowest branches, and can make a real mode imaginary. At ζ = 0 the longitudinal modes have their shift for that direction. Here the interpolation may well make the lowest modes too soft."]}, "run_times": {"this_property": ["r²SCAN+rVV10 single point (10 atoms, 128 k-points): 20 s on 4 vCPUs (AMD EPYC).", "r²SCAN+rVV10 single point, 80 runs: from 11 s (10 atoms, 128 k-points) to 40 s (20 atoms, 64 k-points) on 16 vCPUs (AMD EPYC), summing to 32 min.", "r²SCAN DFPT permittivity and Born charges with their ground state (10 atoms, 105 k-points, further k-points of its own for the field's response): 60 s on 16 vCPUs (AMD EPYC).", "phonopy, phonon spectrum and thermal properties from given force constants (10 atoms): 2 s on 4 vCPUs (AMD EPYC).", "phonopy, phonon density of states from given force constants (10 atoms): 2 s on 4 vCPUs (AMD EPYC).", "phonopy, phonon dispersion from given force constants (10 atoms): 2 s on 4 vCPUs (AMD EPYC).", "Together these used 8.7 vCPU-hours."]}}